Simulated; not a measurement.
{"formula": "Zr2MnRh", "space_group": "P4/mmm", "property": "Bader charges", "method": {"name": "r²SCAN, with Bader's analysis of the density", "program": "our DFT code", "known_error": "In our tests on over 100 crystals, our DFT code's and VASP's mean charges of an element differed by 0.01 e in the median, and by about 0.3 e at most, in perchlorates, where our DFT code's match a calculation with all the electrons."}, "notes": ["A Bader charge is not an oxidation state: in a salt it's usually smaller, and in an alloy it also counts how the atoms share the space.", "Our own script averages the atoms' charges, and gives any maximum of the density on a bond between two like atoms of a non-metal or metalloid to those atoms.", "Electrons between the atoms, as in an electride, count as an atom's unless the density has a maximum there.", "The remaining notes are on the crystal's structure and ground state.", "r²SCAN can give a metal moments that are too large, or that the real one lacks, and can choose the wrong order."], "caution": "The crystal's structure or ground state is in some doubt; see the notes after the results.", "structure": {"cell": {"a": 4.703, "c": 3.225}, "sites": [["Zr", "2e", 0, 0.5, 0.5], ["Mn", "1a", 0, 0, 0], ["Rh", "1c", 0.5, 0.5, 0]], "relaxed_in": "r²SCAN", "starting_structure": "a calculated one from the Alexandria database"}, "values": {"mean_charges_e": {"Zr": 1.29, "Mn": -0.8, "Rh": -1.77}, "mean_basin_volumes_Å3": {"Zr": 15.0, "Mn": 18.3, "Rh": 23.1}}, "ground_state": {"method": "r²SCAN", "program": "our DFT code", "energy_above_hull_meV_per_atom": 108, "magnetic_order": "ferromagnetic", "kind_of_order_is_decided_in_this_method": false}, "notes_on_the_results": {"notes": ["The remaining notes are on the crystal's structure and ground state.", "The magnetic order is undecided, since the lowest states are too close to rank with confidence."]}, "run_times": {"this_property": ["Our DFT code, r²SCAN single point with Bader charges (4 atoms, 2,744 k-points, spin-polarised): 2.1 min on 4 vCPUs (Intel Xeon)."]}}